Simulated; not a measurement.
{"formula": "Na2TbTmSe4", "space_group": "P2/m", "property": "refractive index and optical absorption", "method": {"name": "r²SCAN+rVV10 by independent particles, moved to HSE06's gap, without excitons, local fields, phonons or spin–orbit coupling", "program": "our DFT code", "known_error": "We have no test with 4f electrons held in the core, and in our tests on 54 other crystals with direct gaps over 1.2 eV, it missed the refractive index measured below the gap by 3% on average."}, "notes": ["The 4f electrons of Tb and Tm are held in the core, so every transition from or to them is missing, and the real crystal can absorb light below these onsets.", "The onsets share the error of HSE06's gap. In our tests on six semiconductors with 4f electrons in the core, HSE06's gap was narrower than the measured one, mostly an edge of absorption, by 0.35 eV on average and by up to 0.6.", "The remaining notes are on the crystal's structure and ground state.", "Tb and Tm are calculated as trivalent, with their 4f electrons held in the core, so those moments and levels are left out. Their PAW files are pslibrary's, regenerated with an added f projector that was set by agreement with VASP.", "Tm's empty 4f level may really lie below the conduction band, and narrow the gap.", "The gap in r²SCAN+rVV10 is usually too narrow, unless a real 4f level lies inside it."], "structure": {"cell": {"a": 7.079, "b": 4.085, "c": 7.256, "beta": 108.96}, "sites": [["Na", "1a", 0, 0, 0], ["Na", "1e", 0.5, 0.5, 0], ["Tb", "1f", 0, 0.5, 0.5], ["Tm", "1g", 0.5, 0, 0.5], ["Se", "2m", 0.2482, 0, 0.7328], ["Se", "2n", 0.2603, 0.5, 0.2693]], "relaxed_in": "r²SCAN+rVV10", "starting_structure": "a calculated one from the Alexandria database"}, "values": {"refractive_index_at_long_wavelengths": 2.37, "electronic_permittivity": 5.62, "refractive_index_at_589_nm": 2.52, "refractive_index_at_589_nm_by_polarisation": {"perpendicular to the ab plane": 2.4, "along b": 2.58, "along a": 2.58}, "birefringence_at_long_wavelengths": 0.133, "birefringence_at_589_nm": 0.182, "abbe_number": null, "onset_of_direct_absorption_at_1_per_μm_eV": 3.57, "onset_above_band_gap_eV": 0.95, "onset_of_direct_absorption_at_10_per_μm_eV": 3.66, "direct_absorption_at_589_nm_per_μm": 0, "efficiency_of_an_ideal_solar_cell_0.5_μm_thick_by_direct_absorption_percent": 1.3}, "ground_state": {"method": "r²SCAN+rVV10", "program": "our DFT code", "energy_above_hull_meV_per_atom": 1, "magnetic_order_without_4f_moments": "none"}, "notes_on_the_results": {"notes": ["Every transition is moved up by 0.44 eV, which makes the least direct gap 2.63 eV, as in HSE06. That is also its band gap, to within 0.02 eV.", "The transition across r²SCAN+rVV10's least direct gap, at Γ, is weak: its Kane energy 2|p|²/m is 0.02 eV, as a mean over polarisations. That is summed over the 2 transitions within about 0.03 eV of the lowest. The first transition at that point whose mean Kane energy is 1 eV or more lies 0.99 eV higher.", "Direct absorption that is under 1 per μm, but can still matter in a thick piece, begins at the least direct gap of 2.63 eV.", "The polarisations' onsets lie close together: their spread, from where one reaches 1 per μm to where all do, is 0.08 eV.", "Up to 10 eV, the mean ε₂, smoothed by 0.1 eV, has peaks of 11 at 4.1 eV and 10 at 6.7 eV.", "The mean index rises by 0.1359 from 656 to 486 nm, for an Abbe number of 11.2, which doesn't count, since the crystal absorbs at or near those wavelengths.", "Sunlight (AM1.5G) offers 4.8 mA/cm² above the band gap of 2.62 eV, of which a film 500 nm thick on a mirror, with no reflection at its front, absorbs 0.6. With only the radiative loss of a perfect absorber with that gap, a film's efficiency would be 1.3%."]}, "run_times": {"this_property": ["Our DFT code, HSE06 single point with band energies (8 atoms, 54 k-points, bands at 4 k-points): 94 s on 16 vCPUs (Intel Xeon).", "Our DFT code, r²SCAN+rVV10 single point with independent-particle optics (8 atoms, 96 k-points, 48-point k-mesh for the optics, 99 bands, k·p interpolation between the k-points): 2.4 min on 4 vCPUs (Intel Xeon).", "Our DFT code, r²SCAN+rVV10 single point with independent-particle optics (8 atoms, 96 k-points, 1 k-point for the optics, 25 empty bands): 48 s on 4 vCPUs (Intel Xeon).", "Together these used 38 vCPU-minutes."]}}